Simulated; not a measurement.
{"formula": "Mg4ZnSe5", "space_group": "R3m", "property": "point defect", "of": {"defect": "N on Se's site", "site": ["Se", "3a", 0, 0, 0.7514]}, "method": {"name": "HSE06 supercell at one k-point, with the atoms held where r²SCAN+rVV10 left them after a search in PBEsol, and corrected for its size", "program": "VASP 6.6.1, with our DFT code for the band gap and the permittivities, and pydefect 0.10.1 for the correction", "known_error": "Only two deep acceptors' levels were checked, which were 0.06 and 0.13 eV deeper than measured; it binds localised holes less deeply than our study in r²SCAN, by up to 2 eV in the widest gaps."}, "notes": ["Only the nearest neighbours are listed, so longer bonds may be left out.", "The remaining notes are on the crystal's structure and ground state.", "The gap in r²SCAN+rVV10 is typically 20 to 30% too narrow, by our tests."], "caution": "Some of these results are doubtful; see the notes after them.", "values": {"host_band_gap_eV": 3.05, "stable_charges": null, "transition_levels": [{"charges": "+2/+1", "above_valence_band_eV": null, "below_conduction_band_eV": null}, {"charges": "+1/0", "above_valence_band_eV": null, "below_conduction_band_eV": null}, {"charges": "0/-1", "above_valence_band_eV": null, "below_conduction_band_eV": null}]}, "structure": {"cell": {"a": 4.146, "c": 50.966}, "sites": [["Mg", "3a", 0, 0, 0], ["Mg", "3a", 0, 0, 0.1979], ["Mg", "3a", 0, 0, 0.4011], ["Mg", "3a", 0, 0, 0.5989], ["Zn", "3a", 0, 0, 0.7994], ["Se", "3a", 0, 0, 0.1475], ["Se", "3a", 0, 0, 0.3508], ["Se", "3a", 0, 0, 0.5486], ["Se", "3a", 0, 0, 0.7514], ["Se", "3a", 0, 0, 0.9497]], "relaxed_in": "r²SCAN+rVV10", "starting_structure": "a calculated one from the Alexandria database"}, "ground_state": {"method": "r²SCAN+rVV10", "program": "our DFT code", "energy_above_hull_meV_per_atom": 30, "magnetic_order": "none"}, "notes_on_the_results": {"notes": ["Charges from +3 to −1 were calculated, in a supercell of 70 atoms whose images lie 11.0 Å apart. There, at one mean-value k-point, away from Γ, VASP relaxed 18 defect structures with PBEsol, and then, with r²SCAN+rVV10, the best at each charge that the defect held. A relaxation stops, often at its first step in the second functional, once it is predicted to gain under 4 meV more in the first or 8 meV in the second, and that gain is counted. One that runs out of steps may have up to 50 meV left. The size correction (after Kumagai and Oba) uses a static permittivity of 7.0 to 7.3 by axis. Of three sites it is on the one that is lowest at a charge of −1, by 0.04 and 0.06 eV in PBEsol. Its other charges were started only there, and on another site its levels may differ. Of the five sites that Se has, only three were calculated.", "VASP then ran HSE06 on five of the defect's structures and on the perfect cell, with the atoms held. Those are the states that were stable in r²SCAN or might become so, and the hybrid hasn't tested any other charge. The valence-band top is the perfect cell's highest level, moved by r²SCAN's step from its k-point to the true top, and the gap of 3.0 eV is HSE06's by our DFT code.", "As the Fermi level rises through the gap, the defect's charge seems to go from +2 to +1, then 0, then −1. (+2/+1) isn't settled, and came out 0.02 eV above the valence-band top and 3.03 eV below the conduction-band bottom. (+1/0) isn't settled: at a charge of 0, the study in r²SCAN, with self-interaction taken out, traps its hole, and the hybrid binds it less than that study does, and by under 0.6 eV if at all, on a structure from that study. The charge of +1 may not be stable at all, since the state at a charge of 0 may lie lower. (0/−1) isn't settled: at a charge of 0, the study in r²SCAN, with self-interaction taken out, traps its hole, and the hybrid binds it less than that study does, and by under 0.6 eV if at all, on a structure from that study. Whatever that state's energy, the charges +1 and −1 cross 0.37 eV above the valence-band top and 2.68 eV below the conduction-band bottom, so the acceptor level is at least that deep.", "Counting from the valence-band top, the study from r²SCAN+rVV10's energies, in the same gap, has (0/−1) at 0.75 eV. That study's energy at a charge of 0 isn't plain r²SCAN's, whose self-interaction tends to spread a carrier. The trapped hole's energy is taken from its orbital, as calculated in the same structure without that carrier.", "At a charge of −1, it has 1 Zn at 1.94 Å and 3 Mg at 2.02 Å, where Se had 1 Zn at 2.45 Å and 3 Mg at 2.55 Å. At a charge of +1, it has 1 Zn at 1.98 Å, 1 Se at 2.01 Å and 2 Mg at 2.11 Å, where Se had 1 Zn at 2.45 Å and 3 Mg at 2.55 Å (of which 1 Mg is now 4.48 Å away), and lies 1.3 Å off the site, and one Se atom has moved 0.9 Å towards the defect's site. At a charge of +2, with one unpaired electron and 78% of the atoms' spin on one Se and one N, it has 1 Se at 1.89 Å, 1 Zn at 2.03 Å and 2 Mg at 2.17 Å, where Se had 1 Zn at 2.45 Å and 3 Mg at 2.55 Å (of which 1 Mg is now 4.56 Å away), and lies 1.3 Å off the site, and one Se atom has moved 1.1 Å towards the defect's site.", "At a charge of +2, HSE06 leaves a force of 0.9 eV/Å, net of any in the perfect cell, on an atom, so that state might gain up to some tenths of an eV by relaxing. With self-interaction taken out, the study in r²SCAN traps a hole 0.75 eV from the valence-band top, at a charge of 0. Methods can differ by half an eV or more on such a carrier, even on one structure.", "That near the valence-band top, and at so high a charge, (+2/+1) may not lie in the gap at all, given the error of the correction for the cell's size.", "These further numbers aren't settled. A state at a charge of 0 isn't counted, since a carrier is bound less than in r²SCAN with its self-interaction taken out. If it is counted, then by HSE06's own states, at +2, +1, 0 and −1, (+1/0) lies 0.32 eV above the valence-band top, and (0/−1) lies 0.41 eV above the valence-band top.", "No starting structure put a second hole into the first one's distortion, so a state with two may lie lower than any here, which would deepen its level or add one.", "HSE06 often makes so wide a gap too narrow, by a few tenths of an eV or, in the widest, by over 2 eV, so levels may lie further from one edge or both than is given, and one just inside the true gap may be missed."]}, "run_times": {"this_property": ["Our DFT code, r²SCAN single point, 2 runs (10 atoms): 6 s (49 k-points) and 10 s (196 k-points) on 4 vCPUs (AMD EPYC 9R45).", "Our DFT code, r²SCAN single point with band energies, 3 runs (10 atoms): from 6 s (49 k-points, bands at 3 k-points) to 13 s (49 k-points, bands at 28 k-points) on 4 vCPUs, summing to 28 s.", "Our DFT code, HSE06 single point (10 atoms, 49 k-points): 31 s on 16 vCPUs (Intel Xeon).", "Our DFT code, r²SCAN DFPT Γ-point phonons, permittivity and Born charges with their ground state (10 atoms, 100 k-points, further k-points of its own for the field's response): 3.6 min on 4 vCPUs (Intel Xeon).", "pydefect, finite-size charge corrections, 31 runs: 2 to 5 s each on 4 vCPUs (AMD EPYC), summing to 74 s.", "Its runs, timed or not, include those on the perfect crystal, and the semilocal search for the defect's structures."]}}